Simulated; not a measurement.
{"formula": "InO", "space_group": "I4/mmm", "property": "surface energy and band edges", "of": {"face": "(0 0 1)", "termination": "In, with 2 O at 0.99 Å beneath it as cut"}, "method": {"name": "r²SCAN on a slab, with HSE06 for the band edges that are marked so", "program": "dft", "known_error": "In our tests on ten faces, ionisation energies were on average 0.4 eV off in HSE06 and 0.8 in r²SCAN, and up to 1.1 and 1.7 too low (MgO), and seven faces' affinities 0.3 and 0.4 eV off on average, and up to 0.9 and 1.2; the surface energy is untested."}, "notes": ["The band edges are the crystal's own, and leave out the face's states in the gap.", "The cut breaks 6.5 In–In (2.77 Å) bonds per nm², for the two new faces together.", "The slab is bare and stoichiometric. A learned potential (PET-OMat) chose its cut and starting positions, from which r²SCAN relaxed it, with its middle held. A reconstruction may have been missed.", "The remaining notes are on the crystal's structure and ground state.", "The gap of an oxide of Zn, Cd, In or tetravalent Sn in r²SCAN is often half the real one."], "structure": {"cell": {"a": 3.914, "c": 9.507}, "sites": [["In", "4e", 0, 0, 0.1458], ["O", "4d", 0, 0.5, 0.25]], "relaxed_in": "r²SCAN", "starting_structure": "a calculated one from the Alexandria database", "slab": {"atoms": 40, "thickness_A": 23.8, "surface_cell": {"a": 5.54, "b": 5.54, "gamma": 90.0}}}, "values": {"surface_energy_J_per_m2": 1.26, "ionisation_energy_eV": 5.4, "electron_affinity_eV": 4.32, "ionisation_energy_hse06_eV": 5.69, "electron_affinity_hse06_eV": 4.05, "gap_at_face_eV": 0.52, "filled_surface_states_above_valence_top_eV": 0.55, "tensile_surface_stress_averaged_over_directions_N_per_m": -1.4, "outer_atoms_move_out_from_slab_middle_A": {"In": {"least": -0.33, "greatest": 0.35}}}, "ground_state": {"method": "r²SCAN", "program": "dft", "energy_above_hull_meV_per_atom": 0, "magnetic_order": "none"}, "notes_on_the_results": {"notes": ["Relaxing doubles the face's cell."]}, "run_times": {"this_property": ["The learned potential PET-OMat, first guess at the structure, which DFT may not use (4 atoms): 9 s on 4 vCPUs (AMD EPYC).", "The learned potential PET-OMat, screening and relaxations of candidate slabs, 3 runs (at most 128 atoms): from 29 s (1 face) to 88 s (12 faces) on 16 vCPUs (Intel Xeon), summing to 2.5 min.", "r²SCAN relaxation in a fixed cell, 6 runs (cell with vacuum): from 7 s (16 atoms, 15 k-points, 4 steps) to 24 s (40 atoms, 16 k-points, 3 steps) on 16 vCPUs (AMD EPYC), summing to 81 s.", "r²SCAN single point, 10 runs: from 6 s (4 atoms, 252 k-points) to 42 s (24 atoms, 36 k-points, cell with vacuum) on 4 vCPUs (AMD EPYC), summing to 2.9 min.", "r²SCAN single point, 3 runs (cell with vacuum): from 11 s (24 atoms, 24 k-points) to 27 s (40 atoms, 36 k-points) on 16 vCPUs (AMD EPYC), summing to 51 s.", "r²SCAN single point with band energies, 3 runs (cell with vacuum): from 19 s (24 atoms, 24 k-points, bands at 46 k-points) to 41 s (40 atoms, 36 k-points, bands at 28 k-points) on 16 vCPUs (AMD EPYC), summing to 86 s.", "r²SCAN single point with band energies, 2 runs (4 atoms, bands at 1 k-point): 4 s (147 k-points) and 5 s (243 k-points) on 4 vCPUs (AMD EPYC).", "HSE06 single point with band energies (4 atoms, 243 k-points, bands at 1 k-point): 9 s on 16 vCPUs (AMD EPYC).", "HSE06 single point, 3 runs (cell with vacuum): from 69 s (16 atoms, 16 k-points) to 3.5 min (28 atoms, 8 k-points) on 16 vCPUs (AMD EPYC), summing to 6.6 min.", "Together these used 3.7 vCPU-hours.", "These runs were for 3 cuts of its faces together."]}}